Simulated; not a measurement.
{"formula": "CsAgBaBr4", "space_group": "P2_1/m", "property": "relaxed structure and formation energy", "method": {"name": "r²SCAN+rVV10", "program": "dft"}, "notes": ["A learned potential took the relaxation's first steps, and DFT finished it. No distortion of lower symmetry was looked for, except any that an order of spins or orbitals brings, so the crystal may be unstable against one.", "The hull is built from a list of measured and predicted phases of these elements, in the same method. Most of those were relaxed by a learned potential and then loosely by DFT, which in a few left the potential's cell as it was.", "In our tests the cohesive energies of 22 transition metals missed by 0.4 eV per atom on average, and a compound carries its elements' errors in proportion.", "A label such as Br1 counts that element's sites, in the structure's order.", "Our list of phases has no other structure of this formula, so none was compared.", "r²SCAN+rVV10 puts Cu's and Ag's filled d levels too high, so such a compound's gap is typically 1 to 2 eV too narrow, and can close."], "structure": {"cell": {"a": 7.306, "b": 7.383, "c": 9.888, "beta": 110.47}, "sites": [["Cs", "2e", 0.2304, 0.25, 0.0562], ["Ag", "2e", 0.7707, 0.25, 0.691], ["Ba", "2e", 0.2391, 0.25, 0.5577], ["Br", "2e", 0.5677, 0.25, 0.409], ["Br", "2e", 0.5903, 0.25, 0.8753], ["Br", "4f", 0.035, 0.5146, 0.7236]], "relaxed_in": "r²SCAN+rVV10", "before_relaxation": {"source": "a calculated one from the Alexandria database", "space_group": "P2_1/m", "cell": {"a": 7.622, "b": 7.659, "c": 10.053, "beta": 109.03}, "sites": [["Cs", "2e", 0.2468, 0.25, 0.0578], ["Ag", "2e", 0.7691, 0.25, 0.6839], ["Ba", "2e", 0.233, 0.25, 0.5555], ["Br", "2e", 0.5555, 0.25, 0.4104], ["Br", "2e", 0.5729, 0.25, 0.8585], ["Br", "4f", 0.0229, 0.5111, 0.7175]]}}, "values": {"formation_energy_eV_per_atom": -1.776, "energy_above_hull_meV_per_atom": 38, "cohesive_energy_eV_per_atom": 3.5, "band_gap_eV": 3.4, "gap_is_direct": false, "least_direct_gap_eV": 3.46, "density_g_per_cm3": 4.64, "volume_Å3_per_atom": 35.69, "magnetic_order": "none", "dimensions_of_bonding": 3, "is_polar": false, "nearest_neighbours_Å": {"Ag–Br": 2.6, "Ba–Br": 3.22, "Cs–Br": 3.5}, "neighbours": {"Cs": "8 Br at 3.50 to 3.90 Å [1 more Br at 4.38 Å]", "Ag": "4 Br (1 at 2.60, 1 at 2.66 and 2 at 2.69 Å) [AgBr₄ tetrahedron, angles 93 to 120°]", "Ba": "8 Br (6 at 3.22 to 3.30 and 2 at 3.92 Å) and 1 Ag at 3.64 Å [1 more Br at 4.60 Å]", "Br1": "1 Ag at 2.66 Å, 3 Ba (1 at 3.22 and 2 at 3.92 Å) and 1 Cs at 3.50 Å", "Br2": "1 Ag at 2.60 Å, 1 Ba at 3.29 Å and 3 Cs (1 at 3.66 and 2 at 3.90 Å)", "Br3": "1 Ag at 2.69 Å, 2 Ba at 3.23 and 3.30 Å and 2 Cs at 3.66 and 3.80 Å"}, "shortest_distances_of_other_pairs_Å": {"Cs–Ag": 3.98}, "lowest_mixture_of_other_formulas": [{"formula": "CsBa2Br5", "space_group": "P2_1/c", "share_of_atoms": 0.571, "formation_energy_eV_per_atom": -2.438, "structure_is_from": "the Materials Project"}, {"formula": "CsAgBr2", "space_group": "Cmcm", "share_of_atoms": 0.286, "formation_energy_eV_per_atom": -1.254, "structure_is_from": "the Materials Project"}, {"formula": "AgBr", "space_group": "Fm-3m", "share_of_atoms": 0.143, "formation_energy_eV_per_atom": -0.436, "structure_is_from": "the Materials Project"}], "energy_above_that_mixture_meV_per_atom": 38}, "notes_on_the_results": {"notes": ["Through its 4 Br, Ag shares edges with 4 Ba. Through its 8 Br, Ba shares edges with 4 Ag and 4 Ba, and corners with 2 Ba. That count leaves out Cs.", "The formation energy is relative to bcc Cs, fcc Ag, bcc Ba and solid Br₂.", "No moments survive from a start with parallel spins.", "The band gap is indirect, from the zone-boundary point k = (0.5, 0, 0) to Γ. The least direct gap lies at Γ. Here k is in the reciprocal axes of the conventional cell."], "on_the_method": {"known_error": "On compounds with a large volume per atom in our tests, it missed measured formation enthalpies by 0.06 eV per atom and volumes by 1.7% on average. Its competing phases and elements may have used any of our builds. Put on one zero, their energies agreed within 0.13 meV per atom in nine of ten, but about one magnetic run in fifty ended in another state."}}, "run_times": {"relaxation_and_ground_state": ["The learned potential PET-MAD, first guess at the structure, which DFT may not use (14 atoms): 10 s on 4 vCPUs (AMD EPYC).", "r²SCAN+rVV10 single point (14 atoms, 3×3×3 k-mesh, spin-polarised): 5 s on 16 vCPUs (AMD EPYC).", "r²SCAN+rVV10 relaxation, 2 runs (14 atoms): 6 s (80 k-points, 2 steps) and 15 s (3×3×3 k-mesh, 7 steps) on 16 vCPUs.", "r²SCAN+rVV10 single point with band energies (14 atoms, 24 k-points, bands at 56 k-points): 18 s on 16 vCPUs (Intel Xeon).", "r²SCAN+rVV10 single point with band energies (14 atoms, 24 k-points, bands at 10 k-points): 29 s on 4 vCPUs (Intel Xeon).", "Together these used 14 vCPU-minutes."]}}